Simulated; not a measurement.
{"formula": "Zr4InN", "space_group": "P2/m", "property": "relaxed structure and formation energy", "method": {"name": "r²SCAN", "program": "dft", "known_error": "On alloys and other crystals with few anions or none in our tests, it missed measured formation enthalpies by 0.05 eV per atom and volumes by 1.5% on average. Its competing phases and elements may have used any of our builds. Put on one zero, their energies agreed within 0.13 meV per atom in nine of ten, but about one magnetic run in fifty ended in another state."}, "notes": ["A learned potential took the relaxation's first steps, and DFT finished it. No distortion of lower symmetry was looked for, except any that an order of spins or orbitals brings, so the crystal may be unstable against one.", "The hull is built from a list of measured and predicted phases of these elements, in the same method. Most of those were relaxed by a learned potential and then loosely by DFT, which in a few left the potential's cell as it was.", "In our tests the cohesive energies of 22 transition metals missed by 0.4 eV per atom on average, and a compound carries its elements' errors in proportion.", "The states at the Fermi level are averaged over about 0.1 eV.", "A label such as Zr1 counts that element's sites, in the structure's order.", "The formation energy is relative to ω-Zr (lower in r²SCAN than its usual form), tetragonal In and N₂ molecules.", "Our list of phases has no other structure of this formula, so none was compared."], "values": {"formation_energy_eV_per_atom": -0.797, "energy_above_hull_meV_per_atom": 89, "cohesive_energy_eV_per_atom": 5.79, "band_gap_eV": 0.0, "states_at_fermi_level_per_eV_per_atom": 0.56, "unenhanced_sommerfeld_coefficient_mJ_per_K2_per_mol_of_atoms": 1.33, "density_g_per_cm3": 6.98, "volume_Å3_per_atom": 19.59, "magnetic_order": "none", "dimensions_of_bonding": 3, "is_polar": false, "nearest_neighbours_Å": {"Zr–N": 2.2, "Zr–In": 3.05}, "neighbours": {"Zr1": "2 N at 2.22 Å (180° apart) and 12 Zr at 3.12 to 3.45 Å", "Zr2": "4 N at 2.31 Å and 12 Zr at 3.19 to 3.30 Å", "Zr3": "6 In (2 at 3.13, 2 at 3.16 and 2 at 3.25 Å) and 6 Zr at 3.21 to 3.28 Å [cuboctahedron]", "Zr4": "1 N at 2.20 Å, 2 In at 3.05 Å and 10 Zr at 3.14 to 3.45 Å", "Zr5": "2 N at 2.28 Å (92° apart), 11 Zr at 3.12 to 3.28 Å and 1 In at 3.30 Å", "In": "9 Zr at 3.05 to 3.30 Å and 3 In (2 at 3.28 and 1 at 3.34 Å) [cuboctahedron]", "N": "6 Zr at 2.20 to 2.31 Å [NZr₆ octahedron, angles 88 to 94°]"}, "lowest_mixture_of_other_formulas": [{"formula": "Zr3InN", "space_group": "Cmcm", "share_of_atoms": 0.417, "formation_energy_eV_per_atom": -1.06, "structure_is_by_analogy": true}, {"formula": "Zr3In", "space_group": "Pm-3m", "share_of_atoms": 0.333, "formation_energy_eV_per_atom": -0.298, "structure_is_from": "the Materials Project"}, {"formula": "Zr2N", "space_group": "P4_2/mnm", "share_of_atoms": 0.25, "formation_energy_eV_per_atom": -1.38, "structure_is_from": "the Materials Project"}], "energy_above_that_mixture_meV_per_atom": 89}, "structure": {"cell": {"a": 5.48, "b": 3.281, "c": 13.219, "beta": 98.47}, "sites": [["Zr", "1a", 0, 0, 0], ["Zr", "1e", 0.5, 0.5, 0], ["Zr", "2m", 0.1419, 0, 0.4011], ["Zr", "2m", 0.4487, 0, 0.2124], ["Zr", "2n", 0.0712, 0.5, 0.8059], ["In", "2n", 0.3461, 0.5, 0.6002], ["N", "2m", 0.29, 0, 0.8992]], "relaxed_in": "r²SCAN", "before_relaxation": {"source": "a calculated one from the Alexandria database", "space_group": "P2/m", "cell": {"a": 5.501, "b": 3.287, "c": 13.273, "beta": 98.38}, "sites": [["Zr", "1a", 0, 0, 0], ["Zr", "1e", 0.5, 0.5, 0], ["Zr", "2m", 0.141, 0, 0.4013], ["Zr", "2m", 0.4441, 0, 0.2126], ["Zr", "2n", 0.0733, 0.5, 0.8051], ["In", "2n", 0.3476, 0.5, 0.5999], ["N", "2m", 0.2909, 0, 0.8982]]}}, "notes_on_the_results": {"notes": ["Through their 1 to 4 N, Zr1, Zr2, Zr4 and Zr5 each share edges with 0 to 4 Zr, and corners with 5 to 12 Zr (Zr–N–Zr 88 to 177°). That count leaves out In.", "No lower state came from starting with parallel or opposed spins."]}, "run_times": {"relaxation_and_ground_state": ["The learned potential PET-MAD, first guess at the structure, which DFT may not use (12 atoms): 11 s on 4 vCPUs (Intel Xeon).", "r²SCAN single point, 14 runs: from 8 s (12 atoms, 140 k-points, light settings) to 1.9 min (24 atoms, 72 k-points, spin-polarised, light settings) on 4 vCPUs, summing to 8.9 min.", "r²SCAN relaxation (12 atoms, 168 k-points, 8 steps): 12 s on 16 vCPUs (AMD EPYC).", "r²SCAN single point with band energies (12 atoms, 192 k-points, bands at 274 k-points): 25 s on 4 vCPUs (AMD EPYC 9R45).", "Together these used 41 vCPU-minutes."]}}